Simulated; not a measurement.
{"formula": "La4IrNSe2", "space_group": "P2/m", "property": "optical response and colour of a metal", "method": {"name": "r²SCAN+rVV10", "program": "dft", "known_error": "In our tests on 21 metals, its reflectance near 633 nm missed the measured one by 4 percentage points in the median, but by 19 to 28 in copper, TiN and AuAl₂, and in an earlier test by 38 in VN."}, "notes": ["The spectrum is that of independent particles, without local fields or spin–orbit coupling. The free electrons' damping isn't calculated, but taken as 0.1 eV. The transitions between bands are smeared by 0.1 eV, and their lifetimes, which would smooth peaks and dips, are left out.", "A reflectance is a flat surface's at normal incidence, and the colour is that of its mirror reflection in daylight. They and ε are means over polarisations. The film is free-standing and has that mean ε, and the sunlight is AM1.5G. The sphere is far smaller than the wavelength, and a value for a range is a mean over photon energy.", "r²SCAN+rVV10 misplaces the f levels of La, so the transitions from or to them are unreliable.", "The lowest plasmon is taken as the first energy at which ε₁ rises through zero with an ε₂ under 2, or under 5 if that zero is sharp. The strongest peak of energy loss can lie far higher. Over 8 eV ε₁ often grazes zero, so the plasmon can be many eV wide, and another zero could have counted. Its energy hasn't been tested against measurement."], "structure": {"cell": {"a": 6.965, "b": 4.135, "c": 7.394, "beta": 106.73}, "sites": [["La", "2m", 0.26, 0, 0.7873], ["La", "2n", 0.2703, 0.5, 0.2133], ["Ir", "1a", 0, 0, 0], ["N", "1e", 0.5, 0.5, 0], ["Se", "1f", 0, 0.5, 0.5], ["Se", "1g", 0.5, 0, 0.5]], "relaxed_in": "r²SCAN+rVV10", "starting_structure": "a calculated one from the Alexandria database"}, "values": {"unscreened_plasma_energy_of_free_electrons_eV": 2.23, "least_unscreened_plasma_energy_over_polarisations_eV": 1.93, "polarisation_of_plasmon_and_onset": "in the direction in which the crystal conducts best", "lowest_plasmon_eV": 10.89, "interband_onset_eV": null, "reflectance_percent": {"450 nm": 37, "550 nm": 29, "633 nm": 25, "650 nm": 25}, "permittivity_at_633_nm": {"ε1": 8.5, "ε2": 3.0}, "interband_ε2": {"0.5 eV": 21, "0.75 eV": 12, "1 eV": 7.2, "1.25 eV": 4.5, "1.5 eV": 3.6, "2 eV": 3.0, "3 eV": 10, "5 eV": 9.6}, "colour_CIELAB": {"L*": 61, "a*": -1, "b*": -10, "C*": 10}, "sunlight_absorbed_by_an_opaque_piece_percent": 67, "daylight_through_a_10_nm_film_percent": 59, "width_of_hyperbolic_range_eV": 0.0, "absorption_of_a_small_sphere_in_water_um2_per_um3": {"400 to 700 nm": 6.6, "700 to 1350 nm": 9.3}, "mean_interband_ε2_from_800_to_2500_nm": 8.5}, "ground_state": {"method": "r²SCAN+rVV10", "program": "dft", "energy_above_hull_meV_per_atom": 72, "magnetic_order": "none"}, "notes_on_the_results": {"notes": ["The free electrons' plasma energy is 2.23 eV (2.7 along b, 2.1 at 30° from a and 1.9 at 47° from c). The plasmon is given for light polarised in the direction in which the crystal conducts best. That polarisation's ε₁ first rises through zero at 1.33 eV, but with an ε₂ of 3.7 that is too damped to count as a plasmon. With such a loss a zero counts only if its width is under a fifth of its energy, and this one's width is 0.48 eV. The lowest zero that is sharp, or has little loss, is the plasmon at 10.89 eV.", "Up to 8 eV, the mean ε₂ of the transitions between bands has local peaks of 11 at 3.6 eV and 10 at 6.3 eV. For light polarised in the direction in which the crystal conducts best, the ε₂ of the transitions between bands is already over 1 at 0.3 eV, the lowest energy that is looked at, so no onset is given. A clear window, in which it stays under 1 just above the plasmon, is looked for only where the plasmon lies under 5 eV.", "At 633 nm, depending on the polarisation, the reflectance runs from 22 to 31%, a contrast of 9 points.", "Between 0.5 and 5 eV, a small sphere of it in water absorbs with its most prominent peak at 1.22 eV, where its cross-section for each volume is 13 μm² per μm³ and ε is −2.1 + 4.7i for the polarisation that absorbs most. By 5 eV that cross-section has risen further, to 40. The sphere's plasmon needs ε₁ near −3.5 and a small ε₂.", "From 0.62 eV to 1.33 eV, ε₁ is negative for one polarisation and positive for another, and that is the widest of several such stretches. But to count as hyperbolic it has to be larger in size than ε₂ in both, and no such range is 0.05 eV wide. Within that stretch it comes nearest at 1.12 eV, where ε is −4.2 + 6.7i along b and 6.0 + 4.2i at 35° from c."]}, "run_times": {"this_property": ["r²SCAN+rVV10 single point with independent-particle optics (8 atoms, 288 k-points, 144-point k-mesh for the optics, 160 bands, k·p interpolation between the k-points): 41 s on 16 vCPUs (AMD EPYC)."]}}